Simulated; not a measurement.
{"formula": "Ca3SiP4", "space_group": "Pnma", "property": "band gap under pressure", "method": {"name": "r²SCAN, from cells of slightly less and more volume with the shape and atoms relaxed, at 0 K", "program": "dft", "known_error": "In our tests of r²SCAN on nine mostly stiff crystals without moments, the gap's dE/d ln V was on average 1.0 eV from the measured one and its dE/dP 7 meV per GPa, though a soft crystal's error per GPa can be many times that."}, "notes": ["The remaining notes are on the crystal's structure and ground state.", "The gap in r²SCAN is typically 20 to 30% too narrow, by our tests."], "caution": "Some of these results are doubtful; see the notes after them.", "structure": {"cell": {"a": 7.767, "b": 9.811, "c": 9.167}, "sites": [["Ca", "4c", 0.163, 0.25, 0.0818], ["Ca", "8d", 0.0491, 0.5497, 0.3092], ["Si", "4c", 0.2658, 0.25, 0.5441], ["P", "4c", 0.039, 0.25, 0.3953], ["P", "4c", 0.1952, 0.25, 0.773], ["P", "8d", 0.1275, 0.5436, 0.9622]], "relaxed_in": "r²SCAN", "starting_structure": "a calculated one from the Alexandria database"}, "values": {"gap_slope_with_pressure_meV_per_GPa": -18.5, "gap_slope_with_log_volume_eV": 0.99, "least_direct_gap_slope_with_log_volume_eV": 0.99, "hydrostatic_bulk_modulus_GPa": 53.4}, "ground_state": {"method": "r²SCAN", "program": "dft", "energy_above_hull_meV_per_atom": 99, "band_gap_eV": 1.53, "magnetic_order": "none"}, "notes_on_the_results": {"notes": ["With 2% less and more volume (steps of 0.02 in ln V), and the shape and atoms relaxed, the pressure changes by +1.11 and −1.02 GPa, which is a bulk modulus of 53.4 GPa. Each 1% of volume changes a by 0.37%, b by 0.21% and c by 0.43%.", "The r²SCAN gap changes by −21 meV when squeezed and by +18 meV when stretched, so dE/d ln V is 0.99 eV and dE/dP is −18.5 meV per GPa.", "The gap stays direct, so the least direct gap has nearly the same slope.", "A slope of under 1 eV in the volume is within the method's error, so even its sign is unsure."]}, "run_times": {"this_property": ["r²SCAN relaxation in a fixed cell, 6 runs (32 atoms, 54 k-points): from 48 s (4 steps) to 2.4 min (8 steps) on 16 vCPUs (Intel Xeon), summing to 8.4 min.", "r²SCAN single point with band energies, 3 runs (32 atoms, 3×3×3 k-mesh, bands at 42 k-points): 23 to 28 s each on 16 vCPUs (Intel Xeon), summing to 77 s.", "Together these used 2.6 vCPU-hours."]}}